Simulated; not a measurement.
{"formula": "La9In5S21", "space_group": "R3", "property": "orbital make-up of the electronic states", "method": {"name": "r²SCAN, with Löwdin's projections of the states", "program": "our DFT code", "known_error": "In our tests on 61 crystals, our DFT code and VASP agreed within 0.05 eV on a centre and 1 point on a share nine times in ten, but another choice of orbitals often changes a share by 10 to 60% of itself, and typically moves a centre by 0.1 eV, or by 0.3 for an early metal's d and 0.7 for a metal's p."}, "notes": ["Our DFT code projects the states on free atoms' orbitals, made orthogonal by Löwdin's method, and our own script averages over energy, so counts and shares are approximate.", "A shell's centre is the mean energy of the middle 80% of its filled states, over all its element's atoms, and its marks are the means around their 10% and 90% points. Its count includes its share of the bonds, so a formally empty shell has one too.", "Energies are from the valence-band top, and states are counted down to −12 eV, or −17 for La 5d, In 5s, In 5p and S 3p. A shell may have gaps between its marks, so its centre is a mean and needn't be a level. Weight in a distant band can pull a mark far out, and the centre too.", "The shares of the highest filled and the lowest empty state are means over any states that are degenerate with them. Those within 0.3 eV can differ, since a flatter band nearby can outweigh that state.", "The rest of the states lies in shells that aren't named, such as most elements' outer s, or in no orbital, as between the atoms. Most metals' empty p shells aren't projected on, so their neighbours' counts and shares take in part of that weight.", "The d shell of La is wide enough to take in part of the neighbours' states, so its weight in the filled states can be too high.", "The f shell of La is empty in the free atom, so its count is mixed in from other states, and its weight in the filled states depends much on the projection.", "r²SCAN puts the empty f levels of La too low, so their share of the lowest empty states can be too high.", "These states are calculated without spin–orbit coupling, which would split In 5p.", "The remaining notes are on the crystal's structure and ground state.", "The gap in r²SCAN is typically 20 to 30% too narrow, by our tests."], "values": {"filled_shells": {"La 5d": {"electrons_per_atom": 1.7, "centre_eV": null, "lower_mark_eV": null, "upper_mark_eV": -1.0}, "La 4f": {"electrons_per_atom": 0.2, "centre_eV": -1.34, "lower_mark_eV": -4.6, "upper_mark_eV": -0.4}, "In 5s": {"electrons_per_atom": 0.9, "centre_eV": -6.25, "lower_mark_eV": -12.1, "upper_mark_eV": -3.7}, "In 5p": {"electrons_per_atom": 1.6, "centre_eV": null, "lower_mark_eV": null, "upper_mark_eV": -1.5}, "S 3p": {"electrons_per_atom": 4.7, "centre_eV": -1.8, "lower_mark_eV": -3.8, "upper_mark_eV": -0.6}}, "shares_within_0.3_eV_of_the_valence_band_top_percent": {"S 3p": 90, "La 4f": 3, "La 5d": 3, "In 5p": 1, "the rest": 3}, "shares_within_0.3_eV_of_the_conduction_band_bottom_percent": {"In 5s": 37, "S 3p": 23, "La 5d": 19, "La 4f": 8, "In 5p": 4, "the rest": 9}, "shares_of_the_highest_filled_state_percent": {"S 3p": 90, "La 5d": 4, "La 4f": 3, "In 5s": 1, "the rest": 2}, "shares_of_the_lowest_empty_state_percent": {"In 5s": 36, "La 5d": 25, "S 3p": 20, "La 4f": 6, "In 5p": 4, "the rest": 9}}, "structure": {"cell": {"a": 17.764, "c": 19.069}, "sites": [["La", "9b", 0.0226, 0.196, 0], ["La", "9b", 0.0272, 0.204, 0.3236], ["La", "9b", 0.0314, 0.2035, 0.6584], ["La", "9b", 0.1567, 0.6934, 0.4877], ["La", "9b", 0.1586, 0.6938, 0.8301], ["La", "9b", 0.162, 0.695, 0.1645], ["In", "3a", 0, 0, 0.2174], ["In", "3a", 0, 0, 0.4061], ["In", "3a", 0, 0, 0.714], ["In", "3a", 0, 0, 0.9025], ["In", "9b", -0.0062, 0.6637, 0.3518], ["In", "9b", 0.0007, 0.33, 0.8518], ["S", "9b", 0.0015, 0.3357, 0.392], ["S", "9b", -0.0005, 0.6662, 0.8921], ["S", "9b", 0.0146, 0.1317, 0.4689], ["S", "9b", 0.0141, 0.1236, 0.8034], ["S", "9b", 0.0159, 0.1337, 0.1511], ["S", "9b", 0.0122, 0.5472, 0.4067], ["S", "9b", 0.0206, 0.5505, 0.7444], ["S", "9b", 0.0247, 0.5592, 0.0734], ["S", "9b", 0.1237, 0.109, 0.3071], ["S", "9b", 0.1297, 0.1184, 0.9664], ["S", "9b", 0.1353, 0.1173, 0.6483], ["S", "9b", 0.1311, 0.3455, 0.9108], ["S", "9b", 0.1365, 0.3544, 0.5729], ["S", "9b", 0.1324, 0.3567, 0.2409]], "relaxed_in": "r²SCAN", "starting_structure": "a calculated one from the Materials Project"}, "ground_state": {"method": "r²SCAN", "program": "our DFT code", "energy_above_hull_meV_per_atom": 4, "magnetic_order": "none"}, "notes_on_the_results": {"notes": ["Part of La 5d lies far down, among the s bands, which pull its lower mark down to −11.4 eV, and can pull its centre too, which comes out at −3.23 eV, so neither is given as a value.", "Part of In 5p lies far down, among the s bands, which pull its lower mark down to −13.0 eV, and can pull its centre too, which comes out at −5.81 eV, so neither is given as a value."]}, "run_times": {"this_property": ["Our DFT code, r²SCAN single point with density of states (70 atoms, 3×3×3 k-mesh, 5×5×5 k-mesh for the density of states): 19 min on 16 vCPUs (Intel Xeon)."]}}